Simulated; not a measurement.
{"material": "amorphous SiO₂/largely crystalline HfO₂ with an oxide layer of 50% Ga and 50% Nb", "family": "dipole layers between amorphous silica and largely crystalline hafnia", "design": {"dopant": "Ga", "codopant": "Nb", "share": 50}, "added_cations_1e14_per_cm2": {"Ga": 3.63, "Nb": 3.63}, "method": "Learned potentials made this structure. NEP89 quenched the two films, and PET-MAD relaxed them, and then, with every mass set to 25 u, melted the middle of the stack at 5000 K, held it at 3200 K for 4.5 ps, cooled it to 1400 K in 9 ps and then to 100 K, and relaxed it. r²SCAN at 500 eV (PAW, Γ point, dipole correction) then relaxed it for up to 12 steps, towards 0.12 eV/Å. Atoms tagged 0 stayed where the potentials put them, and those tagged 2 moved as one body. The undoped stacks' and crystalline oxides' values were calculated beforehand in the DFT code, with the same PAW files. A threshold shift is the vacuum step of a blank, which is the same stack with a layer of HfO₂, less this stack's.", "check_against_measurements": "This method missed its check: for six elements, differences between mean shifts were 0.32 V off, where 0.25 was allowed and predicting no change gives 0.44. That supports a large change's direction, and not its size. The other quantities are unchecked. No measured shift was compared for Ga. No measured shift was compared for Nb.", "limits": "There is no silicon channel, gate metal or fixed charge, and the layer was put at the interface by hand. The potentials have no explicit long-range electrostatics. PET-MAD's energies favour large dipoles more than r²SCAN's do, so it probably exaggerates differences between layers. The slab's free faces can set its gap. The melt's height is fixed by an assumed volume for each oxide, which the added thickness mostly repeats.", "note": "This is one small glass. Its step scatters from glass to glass by 0.6 to 1.2 V, depending on the layer, so only the mean of many is a prediction. A state's shares are as the DFT code divides it among the atoms, and another division would give other shares.", "zero_of_the_shifts": "The blank only adds HfO₂ to HfO₂, which should shift nothing, yet its vacuum step lies 0.26 ± 0.05 V from that of the stack with no layer, for an unknown cause. So the zero of these shifts is unsure by about that much, and those from the blank were mostly more negative than the measured ones. This layer's mean shift is negative from the blank and positive from the stack with no layer, so the calculation doesn't show which way it moves a threshold.", "threshold_shift_of_all_cells_V": {"mean": -0.053, "standard_error": 0.07, "cells": 127, "mean_from_the_stack_with_no_layer": 0.209}, "r2SCAN": {"vacuum_step_hafnia_less_silica_eV": -1.311, "slab_gap_eV": 3.48, "highest_filled_state_shares": {"Si": 0.0, "O": 0.95, "Hf": 0.05, "Nb": 0.0, "Ga": 0.0}, "lowest_empty_state_shares": {"Si": 0.02, "O": 0.33, "Hf": 0.02, "Nb": 0.62, "Ga": 0.01}, "threshold_shift_V": -0.383, "largest_force_left_eV_per_angstrom": 0.03, "dopants": {"Ga": {"effective_coordination_number": 3.82, "oxygen_bond_angstrom": 1.85, "share_of_its_oxygens_on_Si": 0.62, "share_of_its_oxygens_on_Hf": 0.38}, "Nb": {"effective_coordination_number": 4.38, "oxygen_bond_angstrom": 1.894, "share_of_its_oxygens_on_Si": 0.35, "share_of_its_oxygens_on_Hf": 0.47}}, "Si_O_Si_bridges": 41, "oxygens_on_one_Si": 14, "O_O_bonds": 0}, "structure_from_the_learned_potentials": {"cell_angstrom": [10.5, 10.5, 29.0], "elements": "Si O O O O O Si O O O O O Si Si O Si O O O Si O O O Si O Si Si Si O O Si Si O Si Si Si O O O Si Si O Si O O Si O O O O O Si O Si O O O O Si O Si O Si O O O O O O O O O O O O O O O Hf Hf O O O O O Hf Hf Hf Hf O O O O O O O Hf O Hf Hf O Hf O Hf Hf O O O O O Hf O O O O O O Hf O O O Hf O O Hf Hf O Hf O O Hf O Hf Hf O Hf O O O O O O Hf Hf O Nb O O O O Nb Nb Ga Ga O O O O O O O O Nb Ga O O Ga O", "tags": "110111110011111110000100100001110110001000001000001010101010001011100111111222121221212111212211212222212221112112122112121111122212212211122211111111111111111111111111", "positions_angstrom": [[5.99, 1.374, 11.697], [9.573, 3.044, 15.394], [5.498, 1.942, 7.637], [5.19, 8.491, 11.569], [5.935, 2.914, 11.087], [3.278, 6.848, 10.308], [3.011, 5.544, 9.369], [0.206, 4.076, 11.939], [8.62, 5.064, 6.537], [3.021, 6.167, 7.844], [3.274, 3.522, 18.4], [2.069, 2.731, 14.495], [6.411, 9.017, 10.649], [5.324, 4.433, 11.038], [2.741, 9.261, 10.97], [3.972, 5.958, 13.506], [4.206, 4.534, 9.842], [2.45, 4.68, 5.634], [6.457, 4.384, 7.866], [3.416, 8.642, 6.098], [3.221, 0.674, 7.277], [7.659, 7.984, 10.861], [1.993, 8.897, 6.894], [6.089, 3.212, 6.815], [8.943, 5.874, 11.554], [8.752, 9.887, 7.159], [2.376, 6.126, 6.329], [6.188, 8.374, 7.649], [5.011, 3.895, 5.811], [2.16, 2.771, 11.355], [2.64, 4.118, 15.235], [0.969, 3.515, 10.524], [9.232, 0.253, 5.86], [7.819, 6.38, 10.535], [9.437, 4.882, 12.715], [0.744, 7.982, 7.421], [3.233, 3.182, 7.63], [9.786, 8.64, 7.332], [0.936, 7.71, 9.009], [7.53, 5.58, 7.653], [8.826, 3.444, 6.438], [0.48, 1.343, 7.477], [0.002, 1.269, 5.918], [3.533, 9.895, 5.068], [1.577, 4.737, 9.648], [3.462, 3.5, 6.03], [7.404, 2.807, 5.967], [4.726, 8.61, 7.032], [8.807, 0.345, 8.479], [3.287, 2.171, 5.124], [1.811, 0.641, 12.645], [3.953, 1.818, 8.179], [0.05, 2.316, 9.858], [2.821, 0.724, 5.671], [8.332, 3.793, 13.178], [9.991, 2.781, 5.511], [0.732, 3.689, 18.309], [9.069, 2.975, 7.98], [3.678, 7.977, 11.396], [6.768, 6.92, 7.231], [9.789, 1.638, 8.538], [0.836, 6.633, 6.491], [5.158, 2.535, 16.131], [7.237, 9.408, 6.985], [5.931, 8.668, 9.169], [7.121, 1.37, 12.867], [3.767, 1.369, 9.679], [3.229, 7.18, 5.417], [1.272, 0.677, 5.157], [8.304, 6.013, 9.027], [3.362, 7.309, 12.832], [6.451, 5.556, 10.741], [0.909, 5.257, 20.19], [9.923, 8.479, 16.328], [8.769, 1.771, 20.258], [10.022, 5.272, 23.883], [1.965, 5.278, 23.922], [7.534, 3.53, 22.114], [7.404, 1.647, 18.603], [0.817, 0.023, 23.503], [8.963, 8.702, 20.199], [10.06, 3.522, 21.926], [1.967, 8.772, 23.922], [7.412, 7.654, 15.19], [4.767, 5.284, 23.864], [2.157, 5.287, 18.644], [3.398, 8.777, 22.388], [2.189, 1.795, 18.58], [0.011, 10.25, 13.187], [4.741, 8.953, 15.947], [4.769, 1.784, 23.866], [9.942, 1.688, 13.028], [10.059, 7.024, 21.926], [4.808, 7.029, 21.905], [1.207, 10.247, 14.927], [6.373, 10.45, 18.582], [8.65, 5.28, 22.41], [6.115, 1.941, 20.126], [8.65, 1.78, 22.41], [0.818, 7.025, 23.504], [7.536, 7.032, 22.114], [6.058, 0.032, 23.498], [4.767, 8.781, 23.862], [10.274, 10.464, 16.49], [0.819, 3.524, 23.505], [2.279, 0.024, 22.104], [4.807, 3.527, 21.909], [4.196, 1.254, 15.864], [9.893, 5.735, 13.996], [0.949, 7.02, 18.318], [6.06, 3.531, 23.497], [1.305, 1.489, 16.773], [4.0, 8.73, 20.155], [7.207, 5.282, 23.927], [3.581, 1.785, 20.26], [2.282, 3.527, 22.107], [10.023, 8.78, 23.882], [10.186, 7.002, 19.908], [6.048, 5.097, 19.602], [1.969, 1.773, 23.922], [5.986, 7.278, 17.92], [6.06, 7.032, 23.494], [3.591, 5.284, 20.237], [1.077, 8.702, 20.332], [5.007, 6.764, 19.636], [9.947, 3.582, 19.866], [9.728, 8.43, 13.682], [3.399, 1.777, 22.39], [7.21, 1.783, 23.932], [7.532, 0.033, 22.116], [4.9, 3.519, 19.712], [7.207, 8.783, 23.928], [3.398, 5.279, 22.39], [4.847, 0.165, 19.77], [2.279, 7.027, 22.103], [8.65, 8.783, 22.408], [0.798, 9.894, 18.182], [0.762, 1.671, 19.905], [8.924, 5.346, 20.237], [4.806, 0.03, 21.909], [10.027, 1.774, 23.878], [10.058, 0.02, 21.923], [2.302, 8.642, 18.797], [10.098, 10.398, 19.786], [9.036, 0.489, 18.027], [9.24, 7.32, 15.064], [8.963, 0.471, 14.94], [4.898, 6.317, 14.787], [6.584, 0.124, 10.774], [10.369, 9.687, 11.279], [8.175, 2.121, 14.191], [5.684, 7.532, 16.084], [2.48, 1.026, 15.358], [3.072, 0.933, 11.311], [6.597, 2.474, 15.297], [2.663, 5.176, 14.031], [4.572, 0.994, 12.318], [4.691, 4.945, 12.452], [3.27, 0.024, 18.449], [4.158, 3.805, 15.755], [8.778, 3.38, 18.073], [3.443, 6.914, 18.301], [10.036, 4.133, 16.749], [1.137, 2.427, 12.919], [9.334, 5.795, 16.566], [5.721, 2.663, 17.687], [1.05, 8.85, 10.335], [1.593, 4.687, 16.337]]}, "structure_after_r2SCAN": {"cell_angstrom": [10.5, 10.5, 29.0], "elements": "Si O O O O O Si O O O O O Si Si O Si O O O Si O O O Si O Si Si Si O O Si Si O Si Si Si O O O Si Si O Si O O Si O O O O O Si O Si O O O O Si O Si O Si O O O O O O O O O O O O O O O Hf Hf O O O O O Hf Hf Hf Hf O O O O O O O Hf O Hf Hf O Hf O Hf Hf O O O O O Hf O O O O O O Hf O O O Hf O O Hf Hf O Hf O O Hf O Hf Hf O Hf O O O O O O Hf Hf O Nb O O O O Nb Nb Ga Ga O O O O O O O O Nb Ga O O Ga O", "tags": "110111110011111110000100100001110110001000001000001010101010001011100111111222121221212111212211212222212221112112122112121111122212212211122211111111111111111111111111", "positions_angstrom": [[6.032, 1.283, 11.697], [9.63, 2.802, 15.43], [5.498, 1.942, 7.637], [5.209, 8.374, 11.597], [5.968, 2.816, 11.062], [3.285, 6.756, 10.322], [3.033, 5.476, 9.353], [0.22, 3.961, 11.945], [8.62, 5.064, 6.537], [3.021, 6.167, 7.844], [3.251, 3.053, 18.476], [2.112, 2.546, 14.531], [6.42, 8.914, 10.672], [5.325, 4.324, 11.027], [2.776, 9.144, 11.024], [4.01, 5.778, 13.546], [4.235, 4.459, 9.806], [2.45, 4.68, 5.634], [6.457, 4.384, 7.866], [3.416, 8.642, 6.098], [3.221, 0.674, 7.277], [7.666, 7.884, 10.901], [1.993, 8.897, 6.894], [6.089, 3.212, 6.815], [8.912, 5.733, 11.601], [8.752, 9.887, 7.159], [2.376, 6.126, 6.329], [6.188, 8.374, 7.649], [5.011, 3.895, 5.811], [2.184, 2.679, 11.375], [2.7, 3.893, 15.33], [1.002, 3.438, 10.546], [9.232, 0.253, 5.86], [7.811, 6.283, 10.575], [9.453, 4.727, 12.73], [0.744, 7.982, 7.421], [3.233, 3.182, 7.63], [9.786, 8.64, 7.332], [0.946, 7.682, 8.999], [7.53, 5.58, 7.653], [8.826, 3.444, 6.438], [0.48, 1.343, 7.477], [0.002, 1.269, 5.918], [3.533, 9.895, 5.068], [1.609, 4.661, 9.663], [3.462, 3.5, 6.03], [7.404, 2.807, 5.967], [4.726, 8.61, 7.032], [8.807, 0.345, 8.479], [3.287, 2.171, 5.124], [1.841, 0.524, 12.645], [3.953, 1.818, 8.179], [0.059, 2.27, 9.863], [2.821, 0.724, 5.671], [8.369, 3.644, 13.242], [9.991, 2.781, 5.511], [0.717, 3.251, 18.374], [9.069, 2.975, 7.98], [3.701, 7.847, 11.442], [6.768, 6.92, 7.231], [9.789, 1.638, 8.538], [0.836, 6.633, 6.491], [5.198, 2.241, 16.164], [7.237, 9.408, 6.985], [5.947, 8.584, 9.186], [7.178, 1.254, 12.851], [3.759, 1.33, 9.672], [3.229, 7.18, 5.417], [1.272, 0.677, 5.157], [8.286, 5.965, 9.052], [3.392, 7.126, 12.859], [6.432, 5.477, 10.783], [0.863, 4.8, 20.258], [10.194, 8.165, 16.345], [8.728, 1.297, 20.31], [9.98, 4.806, 23.958], [1.923, 4.812, 23.997], [7.491, 3.064, 22.189], [7.372, 1.201, 18.656], [0.775, -0.443, 23.577], [8.93, 8.263, 20.263], [10.018, 3.056, 22.0], [1.924, 8.306, 23.997], [7.569, 7.384, 15.35], [4.725, 4.818, 23.938], [2.137, 4.844, 18.72], [3.356, 8.311, 22.462], [2.169, 1.32, 18.667], [0.022, 10.092, 13.234], [4.932, 8.694, 16.037], [4.726, 1.318, 23.94], [9.983, 1.557, 13.058], [10.017, 6.558, 22.001], [4.766, 6.563, 21.98], [1.259, 10.002, 14.894], [6.383, 9.99, 18.675], [8.608, 4.814, 22.485], [6.078, 1.494, 20.174], [8.608, 1.314, 22.484], [0.776, 6.559, 23.579], [7.494, 6.566, 22.189], [6.016, -0.434, 23.572], [4.725, 8.315, 23.936], [10.342, 10.161, 16.534], [0.777, 3.058, 23.579], [2.237, -0.442, 22.179], [4.765, 3.061, 21.984], [4.231, 0.985, 15.818], [10.006, 5.551, 13.996], [0.915, 6.592, 18.426], [6.018, 3.065, 23.572], [1.354, 1.149, 16.795], [3.945, 8.278, 20.235], [7.165, 4.816, 24.002], [3.544, 1.316, 20.332], [2.24, 3.061, 22.182], [9.981, 8.314, 23.956], [10.127, 6.538, 19.985], [5.996, 4.655, 19.655], [1.927, 1.307, 23.996], [5.956, 6.873, 17.993], [6.018, 6.566, 23.569], [3.551, 4.832, 20.309], [1.028, 8.286, 20.39], [4.962, 6.324, 19.695], [9.931, 3.126, 19.934], [9.734, 8.262, 13.727], [3.357, 1.311, 22.465], [7.168, 1.317, 24.007], [7.49, -0.433, 22.19], [4.864, 3.078, 19.791], [7.165, 8.317, 24.002], [3.356, 4.813, 22.464], [4.835, -0.293, 19.845], [2.237, 6.561, 22.177], [8.608, 8.317, 22.483], [0.84, 9.596, 18.265], [0.725, 1.244, 19.986], [8.879, 4.885, 20.319], [4.764, -0.436, 21.983], [9.985, 1.308, 23.953], [10.016, -0.446, 21.998], [2.26, 8.211, 18.878], [10.057, 9.966, 19.85], [9.03, 0.076, 18.041], [9.38, 7.083, 15.093], [9.04, 0.252, 14.945], [5.024, 6.12, 14.757], [6.593, 0.019, 10.78], [10.385, 9.543, 11.32], [8.234, 1.934, 14.219], [5.802, 7.233, 16.156], [2.506, 0.801, 15.333], [3.111, 0.851, 11.322], [6.649, 2.224, 15.338], [2.732, 5.023, 14.187], [4.61, 0.918, 12.32], [4.642, 4.756, 12.444], [3.305, -0.422, 18.496], [4.218, 3.548, 15.84], [8.764, 2.995, 18.134], [3.407, 6.477, 18.372], [10.026, 3.818, 16.859], [1.177, 2.288, 12.938], [9.396, 5.493, 16.634], [5.739, 2.258, 17.724], [1.093, 8.758, 10.368], [1.649, 4.372, 16.47]]}, "run_times": ["melt and quench of 2 cells with the learned potential PET-MAD, 64 runs (168 atoms): 3,096 to 5,842 s each on 4 vCPUs (AMD EPYC, Intel Xeon).", "r²SCAN relaxation, 127 runs (168 atoms): 116 to 860 s each on 16 vCPUs (AMD EPYC, Intel Xeon).", "HSE06 single point, 4 runs (168 atoms): 423 to 811 s each on 16 vCPUs (AMD EPYC, Intel Xeon)."]}